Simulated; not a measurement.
{"formula": "Ag2TcI6", "space_group": "R-3", "property": "band gap", "method": {"name": "HSE06, without phonons or spin–orbit coupling", "program": "dft", "known_error": "In our one test on a magnet of a 4d or 5d metal HSE06's gap was about 2 eV wider than the measured one, and in 44 magnetic insulators of 3d metals it missed by 0.7 eV on average."}, "notes": ["Whether the gap is direct is judged in the zone of the magnetic cell, which is twice as large as the crystal's primitive cell and folds its bands.", "Spin–orbit coupling, which is left out, may change this gap.", "The remaining notes are on the crystal's structure and ground state.", "r²SCAN+rVV10 can choose the wrong magnetic order, or give one to a crystal that really has none."], "caution": "The crystal's structure or ground state is in some doubt; see the notes after the results.", "structure": {"cell": {"a": 7.279, "c": 19.433}, "sites": [["Ag", "6c", 0, 0, 0.3192], ["Tc", "3a", 0, 0, 0], ["I", "18f", 0.0172, 0.3136, 0.0829]], "relaxed_in": "r²SCAN+rVV10", "starting_structure": "a calculated one, made by putting other elements into a structure from the Materials Project or the Crystallography Open Database and relaxing it with the learned potential PET-OMat"}, "values": {"band_gap_eV": 1.31, "gap_type": "indirect", "least_direct_gap_eV": 1.39, "band_gap_with_spin_orbit_eV": null}, "ground_state": {"method": "r²SCAN+rVV10", "program": "dft", "energy_above_hull_meV_per_atom": 0, "band_gap_eV": 0.61, "band_gap_with_spin_orbit_eV": 0.58, "magnetic_order": "antiferromagnetic"}, "notes_on_the_results": {"notes": ["HSE06 with spin–orbit coupling isn't set up here for magnets. The change that the coupling makes in r²SCAN+rVV10 would leave a gap of 1.28 eV, but what it does to this partly filled shell there needn't hold in HSE06.", "The remaining notes are on the crystal's structure and ground state.", "The crystal's relaxation moved far from the starting structure.", "A non-collinear magnetic order, of which none was calculated, is likely to be lower."]}, "run_times": {"this_property": ["HSE06 single point with band energies (18 atoms, 18 k-points, bands at 10 k-points, spin-polarised): 2.7 min on 32 vCPUs (Intel Xeon)."]}}